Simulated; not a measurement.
{"formula": "KAg2SbS4", "space_group": "I-42m", "property": "spin–orbit splittings at the band edges", "method": {"name": "r²SCAN with spin–orbit coupling", "program": "dft", "known_error": "In our tests on 11 semiconductors with no atom heavier than tellurium, r²SCAN's split-off energies were typically 5% under the measured ones (in Carrier and Wei, arXiv:cond-mat/0403409), while its gaps are usually too narrow, and its spin splittings have had only one test against measurement (Sakano et al., arXiv:1205.3005)."}, "notes": ["The bands, and so the gap, were made self-consistent with spin–orbit coupling, with no atom moved.", "Coordinates of k are in the reciprocal axes of the conventional cell.", "The remaining notes are on the crystal's structure and ground state.", "r²SCAN+rVV10 puts Cu's and Ag's filled d levels too high, so such a compound's gap is typically 0.6 to 1.1 eV too narrow, and can close."], "values": {"r²SCAN_gap_without_the_coupling_eV": 0.62, "r²SCAN_gap_with_the_coupling_eV": 0.62, "valence_top_at": "zone-boundary point k = (0, 0, 1)", "conduction_bottom_at": "Γ", "valence_spin_splitting_meV": 0, "valence_spin_splitting_coefficient_α_eV_Å": "under 0.05", "conduction_spin_splitting_meV": 0, "conduction_spin_splitting_coefficient_α_eV_Å": "under 0.05"}, "structure": {"cell": {"a": 6.865, "c": 8.349}, "sites": [["K", "2a", 0, 0, 0], ["Ag", "4d", 0, 0.5, 0.25], ["Sb", "2b", 0, 0, 0.5], ["S", "8i", 0.1996, 0.1996, 0.3409]], "relaxed_in": "r²SCAN+rVV10", "starting_structure": "a measured one from the Crystallography Open Database"}, "ground_state": {"method": "r²SCAN+rVV10", "program": "dft", "energy_above_hull_meV_per_atom": 8, "magnetic_order": "none"}, "notes_on_the_results": {"notes": ["Without the coupling, neither edge is a threefold level that lies clear of the other bands, so no split-off energy is given.", "Spins at the valence edge: the band's two branches lie within 1 meV of each other. Near the zone-boundary point k = (0, 0, 1) they have no splitting that is linear in k, or one with a coefficient under 0.05 eV Å. The fit gives about 0.030, which is too small to be resolved here.", "Spins at the conduction edge: the band's two branches lie within 1 meV of each other. Near Γ they have no splitting that is linear in k, or one with a coefficient under 0.05 eV Å. The fit gives about 0.026, which is too small to be resolved here."]}, "run_times": {"this_property": ["r²SCAN single point, 2 runs (8 atoms): 14 s (75 k-points) and 22 s (192 k-points) on 4 vCPUs (Intel Xeon).", "r²SCAN single point with band energies, 2 runs (8 atoms, 5×5×5 k-mesh): 11 s (bands at 6 k-points) and 28 s (bands at 66 k-points) on 4 vCPUs (Intel Xeon).", "r²SCAN+SOC single point with band energies (8 atoms, 72 k-points, with a search for the band edges over many further k-points): 23 s on 16 vCPUs (AMD EPYC).", "Together these used 11 vCPU-minutes."]}}